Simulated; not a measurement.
{"material": "HfO2 with Ta on 12.5% of the cation sites and compensating vacancies on 3.12% of the cation sites, stress-free", "series": ["Fluorite oxides with 4 Ta on cation sites and 1 cation vacancy, in a cell of 32 formula units, stress-free: the host changes", "HfO2 with 4 X on cation sites and 1 cation vacancy, in a cell of 32 formula units, stress-free: the element X changes"], "method": "Plane-wave PAW DFT in our DFT code, with static nuclei, in a neutral periodic cell of 32 formula units, Hf27Ta4O64. Structures were searched with the learned potential PET-MAD, which also proposed the steps, and relaxed on r²SCAN+rVV10's forces at the k-point (¼, ¼, ¼). Values in r²SCAN, PBEsol and LDA are each relaxed again in that functional, on its own lattice, and HSE06's are single points on the r²SCAN+rVV10 structures. Energies, gaps and charges are taken on four k-points that include Γ, after a search for lower electronic states, which also tries spin in the main method, and in the others if the gap is narrow. A gap is between the last filled and the first empty level there, a defect's included. The smooth cutoff is centred at 570 eV, or 510 eV in HSE06. The cell's edges are free and its angles held, but for the monoclinic phase's own. The polar phase's long axis is a, its polar and spacer layers alternate along b, and its polar axis is c. Space groups are those of the pure oxides. Each phase was tested for a plateau by relaxing its atoms further, towards 0.001 eV/Å, and then its cell if they moved, and any fall of over 0.5 meV per formula unit was kept. The cations are in one fixed quasi-random arrangement. Coordinations are Hoppe's effective ones, with their weighted bond lengths. PET-MAD tried each compensating vacancy or guest anion on each site in turn, separately in each stress-free phase. The search for the tetragonal phase leans against forms in which Hf and Zr lose their eighth bond, and of two searches for a sevenfold phase, one that keeps it whole is preferred to one that half collapses. Two cells' levels are lined up by the mean electrostatic potential at their O atoms. There is no vibrational, surface or interface energy.", "known_errors": ["The checks against measurements give mean differences, for r²SCAN+rVV10 unless another method is named. Our marks were set beforehand. A value's is in brackets, and changes between compositions or stresses have to be within 50% of their size, with 80% going the right way.", "The polar phase's lattice constants, against measured ones of HfO2 with Ce, Y or Zr and of ZrO2: 0.6% off on 16 values (mark 1%). This met our marks.", "The HSE06 gap, against a film of Hf0.5Zr0.5O2: 6% too high on 1 value (mark 10%). This met our marks.", "The tetragonal phase's energy over the monoclinic's at 0 K, against the heats of that change in hot HfO2 and ZrO2: 28% too high on 2 values (mark 30%); the change is 98% off. This missed our marks.", "Whether the dopants with which one lab found a high remanent polarisation (Y, La, Sr, Ba, Nd, Sm and Er) favour polar over monoclinic HfO2, at 6.25%, more than those with a low one (Al, Ga, In, Mg, Co and Ni): 42 of 42 pairs go the right way. This met our marks. The order within either group wasn't tested.", "Which way HfO2's phases move with more Y, Sr, Ba, Mg or Ce, against experiment: 5 of 6 go the right way. This met our marks. The wrong one is Mg's.", "Other dopants weren't checked, nor the effects of vacancies or strain.", "VASP's r²SCAN+rVV10 differs by 6% on 23 energies (of 36 meV per formula unit on average).", "In undoped crystals, on 33 energies (of 47 meV per formula unit on average), the differences from the RPA are 6% for r²SCAN+rVV10, 33% for r²SCAN, 13% for PBEsol, 35% for LDA and 50% for HSE06.", "A doped cell's stress-free phases are searched twice, the second time harder. So a lower form may remain.", "Another quasi-random arrangement of the dopants changed 84 energies between phases by 24% on average, and 28 meV per formula unit at most."], "doubts": ["Some of these results are doubtful; see the notes after them."], "energy_over_the_polar_phase_meV_per_formula_unit": {"monoclinic (P2₁/c)": {"r²SCAN+rVV10": -50.6, "r²SCAN": -67.7, "PBEsol": -65.9, "LDA": -53.0, "HSE06": -75.5, "methods_agree_on_the_sign": "yes"}, "antipolar orthorhombic (Pbca)": {"r²SCAN+rVV10": -21.0, "r²SCAN": -17.4, "PBEsol": -18.0, "LDA": -19.3, "HSE06": -15.3, "methods_agree_on_the_sign": "yes"}, "tetragonal (P4₂/nmc)": {"r²SCAN+rVV10": 48.4, "r²SCAN": 44.9, "PBEsol": 43.4, "LDA": 43.2, "HSE06": 39.1, "methods_agree_on_the_sign": "yes"}, "non-polar orthorhombic (Pbcn)": {"r²SCAN+rVV10": 36.0, "r²SCAN": -9.8, "PBEsol": 34.9, "LDA": 97.6, "HSE06": -34.3, "methods_agree_on_the_sign": "no"}}, "lowest_of_these": {"r²SCAN+rVV10": "monoclinic", "r²SCAN": "monoclinic", "PBEsol": "monoclinic", "LDA": "monoclinic", "HSE06": "monoclinic"}, "r²SCAN+rVV10_over_the_polar_phase_in_two_other_quasi_random_arrangements_searched_once_meV_per_formula_unit": [{"monoclinic": -44.5, "antipolar": -18.4, "tetragonal": 49.7, "Pbcn": 46.4}, {"monoclinic": -48.5, "antipolar": -14.1, "tetragonal": 50.3, "Pbcn": 38.4}], "changes": {"from": "HfO2, stress-free", "the monoclinic (P2₁/c) phase's energy over the polar phase's, in meV per formula unit": {"r²SCAN+rVV10": -6.4, "r²SCAN": -6.0, "PBEsol": -5.1, "LDA": -3.4, "HSE06": -6.2, "methods_agree_on_the_sign": "yes"}, "the antipolar orthorhombic (Pbca) phase's energy over the polar phase's, in meV per formula unit": {"r²SCAN+rVV10": -1.2, "r²SCAN": -1.4, "PBEsol": -1.3, "LDA": -0.7, "HSE06": -1.9, "methods_agree_on_the_sign": "too close to tell"}, "the tetragonal (P4₂/nmc) phase's energy over the polar phase's, in meV per formula unit": {"r²SCAN+rVV10": -32.9, "r²SCAN": -37.8, "PBEsol": -31.9, "LDA": -25.1, "HSE06": -38.1, "methods_agree_on_the_sign": "yes"}, "the non-polar orthorhombic (Pbcn) phase's energy over the polar phase's, in meV per formula unit": {"r²SCAN+rVV10": -29.9, "r²SCAN": -30.2, "PBEsol": -27.7, "LDA": -25.4, "HSE06": -30.2, "methods_agree_on_the_sign": "yes"}, "the polar phase's gap, in eV": {"r²SCAN+rVV10": -0.96, "r²SCAN": -0.93, "PBEsol": -0.84, "LDA": -0.86, "HSE06": -0.98, "methods_agree_on_the_sign": "yes"}, "the polar phase's last filled and first empty levels, in eV": {"HSE06": [0.22, -0.77]}}, "phases": {"polar orthorhombic (Pca2₁)": {"search": "PET-MAD relaxed 91 starts, of which 91 kept this phase, and r²SCAN+rVV10 refined 18.", "r²SCAN+rVV10": {"a_b_c_A": [5.216, 4.993, 5.034], "volume_per_cation_site_A3": 32.77, "by_element": {"Ta": {"coordination": 6.4, "bond_A": 2.035, "bader_charge_e": 3.04}, "Hf": {"coordination": 6.7, "bond_A": 2.127, "bader_charge_e": 2.73}, "O": {"coordination": 3.3, "bond_A": 2.112, "bader_charge_e": -1.34}}, "mean_anion_shifts_from_fluorite_A": {"tetragonal_along_a": 0.354, "polar_along_c": 0.292, "antipolar_along_c": 0.297}, "rms_shift_from_the_pure_phase_A": 0.1}, "r²SCAN": {"a_b_c_A": [5.233, 5.007, 5.05]}, "PBEsol": {"a_b_c_A": [5.213, 4.994, 5.033]}, "LDA": {"a_b_c_A": [5.167, 4.952, 4.987]}, "gap_eV": {"r²SCAN+rVV10": 4.02, "r²SCAN": 4.05, "PBEsol": 3.54, "LDA": 3.51, "HSE06": 5.16}, "lowest_sites_found": [{"what": "cation vacancy", "bonded_sites": ["O", "O", "O", "O", "O", "O", "O"], "nearest_dopant_A": 3.4}]}, "monoclinic (P2₁/c)": {"search": "PET-MAD relaxed 91 starts, of which 91 kept this phase, and r²SCAN+rVV10 refined 10.", "r²SCAN+rVV10": {"a_b_c_A": [5.238, 5.073, 5.172], "angles_deg": [90.0, 90.0, 99.3], "volume_per_cation_site_A3": 33.9, "by_element": {"Ta": {"coordination": 5.9, "bond_A": 2.011, "bader_charge_e": 3.01}, "Hf": {"coordination": 6.7, "bond_A": 2.122, "bader_charge_e": 2.72}, "O": {"coordination": 3.3, "bond_A": 2.108, "bader_charge_e": -1.34}}}, "r²SCAN": {"a_b_c_A": [5.274, 5.098, 5.17], "angles_deg": [90.0, 90.0, 99.5]}, "PBEsol": {"a_b_c_A": [5.251, 5.082, 5.165], "angles_deg": [90.0, 90.0, 99.7]}, "LDA": {"a_b_c_A": [5.197, 5.035, 5.128], "angles_deg": [90.0, 90.0, 99.6]}, "gap_eV": {"r²SCAN+rVV10": 4.07, "r²SCAN": 4.08, "PBEsol": 3.54, "LDA": 3.51, "HSE06": 5.18}, "last_filled_and_first_empty_levels'_shifts_from_the_polar_phase_eV": {"HSE06": [-0.07, -0.04]}, "lowest_sites_found": [{"what": "cation vacancy", "bonded_sites": ["O", "O", "O", "O", "O", "O", "O"], "nearest_dopant_A": 3.3}]}, "antipolar orthorhombic (Pbca)": {"search": "PET-MAD relaxed 91 starts, of which 91 kept this phase, and r²SCAN+rVV10 refined 17.", "r²SCAN+rVV10": {"a_b_c_A": [5.203, 4.969, 5.038], "volume_per_cation_site_A3": 32.56, "by_element": {"Ta": {"coordination": 6.4, "bond_A": 2.037, "bader_charge_e": 3.02}, "Hf": {"coordination": 6.8, "bond_A": 2.13, "bader_charge_e": 2.73}, "O": {"coordination": 3.3, "bond_A": 2.113, "bader_charge_e": -1.34}}}, "r²SCAN": {"a_b_c_A": [5.213, 4.984, 5.054]}, "PBEsol": {"a_b_c_A": [5.202, 4.969, 5.037]}, "LDA": {"a_b_c_A": [5.161, 4.927, 4.992]}, "gap_eV": {"r²SCAN+rVV10": 3.93, "r²SCAN": 3.93, "PBEsol": 3.45, "LDA": 3.44, "HSE06": 5.07}, "last_filled_and_first_empty_levels'_shifts_from_the_polar_phase_eV": {"HSE06": [-0.02, -0.11]}, "lowest_sites_found": [{"what": "cation vacancy", "bonded_sites": ["O", "O", "O", "O", "O", "O", "O"], "nearest_dopant_A": 3.4}]}, "tetragonal (P4₂/nmc)": {"search": "PET-MAD relaxed 137 starts, of which 98 kept this phase, and r²SCAN+rVV10 refined 18.", "r²SCAN+rVV10": {"a_b_c_A": [5.187, 5.036, 5.051], "volume_per_cation_site_A3": 32.98, "by_element": {"Ta": {"coordination": 5.9, "bond_A": 2.002, "bader_charge_e": 3.04}, "Hf": {"coordination": 6.6, "bond_A": 2.128, "bader_charge_e": 2.74}, "O": {"coordination": 3.2, "bond_A": 2.11, "bader_charge_e": -1.34}}, "rms_shift_from_the_pure_phase_A": 0.29, "share_of_Hf_and_Zr_with_eight_bonds_of_those_that_vacancies_allow": 0.52}, "r²SCAN": {"a_b_c_A": [5.214, 5.048, 5.065]}, "PBEsol": {"a_b_c_A": [5.18, 5.037, 5.051]}, "LDA": {"a_b_c_A": [5.119, 4.997, 5.009]}, "gap_eV": {"r²SCAN+rVV10": 4.19, "r²SCAN": 4.2, "PBEsol": 3.71, "LDA": 3.68, "HSE06": 5.34}, "last_filled_and_first_empty_levels'_shifts_from_the_polar_phase_eV": {"HSE06": [-0.15, 0.03]}, "lowest_sites_found": [{"what": "cation vacancy", "bonded_sites": ["O", "O", "O", "O", "O", "O", "O", "O"], "nearest_dopant_A": 3.6}]}, "non-polar orthorhombic (Pbcn)": {"search": "PET-MAD relaxed 91 starts, of which 91 kept this phase, and r²SCAN+rVV10 refined 13.", "r²SCAN+rVV10": {"a_b_c_A": [5.717, 4.871, 5.195], "volume_per_cation_site_A3": 36.17, "by_element": {"Ta": {"coordination": 5.5, "bond_A": 1.973, "bader_charge_e": 3.03}, "Hf": {"coordination": 5.8, "bond_A": 2.077, "bader_charge_e": 2.74}, "O": {"coordination": 2.8, "bond_A": 2.061, "bader_charge_e": -1.34}}}, "r²SCAN": {"a_b_c_A": [5.743, 4.877, 5.214]}, "PBEsol": {"a_b_c_A": [5.722, 4.876, 5.194]}, "LDA": {"a_b_c_A": [5.649, 4.853, 5.139]}, "gap_eV": {"r²SCAN+rVV10": 4.59, "r²SCAN": 4.59, "PBEsol": 4.08, "LDA": 4.1, "HSE06": 5.72}, "last_filled_and_first_empty_levels'_shifts_from_the_polar_phase_eV": {"HSE06": [-0.24, 0.32]}, "lowest_sites_found": [{"what": "cation vacancy", "bonded_sites": ["O", "O", "O", "O", "O", "O"], "nearest_dopant_A": 3.4}]}}, "r²SCAN+rVV10_structure_of_the_polar_phase": {"cell_A": [[10.431, 0.0, 0.0], [0.0, 9.986, 0.0], [0.0, 0.0, 10.067]], "fractional_positions": {"Ta": "0.0265 0.0025 0.9981; 0.2325 0.5155 0.2395; 0.5175 0.5095 0.4998; 0.4768 0.7440 0.7581", "Hf": "0.0159 0.0080 0.5026; 0.9837 0.2378 0.2493; 0.9844 0.2436 0.7497; 0.0184 0.5127 0.9992; 0.0197 0.5075 0.4973; 0.9858 0.7384 0.2457; 0.9868 0.7373 0.7486; 0.2340 0.0065 0.2545; 0.2329 0.0037 0.7553; 0.2648 0.2413 0.0019; 0.2640 0.2436 0.5045; 0.2341 0.5152 0.7563; 0.2695 0.7423 0.4927; 0.5146 0.0085 0.9993; 0.5165 0.0073 0.5018; 0.4844 0.2403 0.2496; 0.4821 0.2421 0.7520; 0.5115 0.5126 0.9985; 0.4754 0.7393 0.2466; 0.7333 0.0075 0.2478; 0.7361 0.0074 0.7526; 0.7676 0.2412 0.9985; 0.7662 0.2398 0.5010; 0.7326 0.5081 0.2478; 0.7341 0.5107 0.7502; 0.7638 0.7427 0.0014; 0.7681 0.7417 0.4999", "O": "0.1300 0.1428 0.1238; 0.1160 0.1456 0.3771; 0.1346 0.1438 0.6284; 0.1137 0.1494 0.8785; 0.0728 0.4068 0.1826; 0.1874 0.4112 0.4214; 0.0693 0.4075 0.6725; 0.1853 0.4094 0.9311; 0.1283 0.6359 0.1303; 0.1233 0.6433 0.3706; 0.1365 0.6469 0.6198; 0.1058 0.6326 0.8654; 0.0612 0.9149 0.1783; 0.1855 0.9163 0.4418; 0.0650 0.9113 0.6855; 0.1767 0.9231 0.9353; 0.3808 0.1030 0.1283; 0.3676 0.1087 0.3796; 0.3848 0.1028 0.6289; 0.3654 0.1064 0.8770; 0.3120 0.3419 0.1883; 0.4397 0.3454 0.4394; 0.3157 0.3406 0.6840; 0.4357 0.3345 0.9382; 0.3795 0.5892 0.1333; 0.3673 0.5927 0.3756; 0.3906 0.6078 0.6174; 0.3858 0.5923 0.8597; 0.3095 0.8314 0.2253; 0.4426 0.8323 0.4414; 0.3182 0.8333 0.6830; 0.4430 0.8441 0.9129; 0.6318 0.1457 0.1250; 0.6169 0.1467 0.3756; 0.6331 0.1409 0.6263; 0.6184 0.1454 0.8745; 0.5675 0.4079 0.1840; 0.6820 0.4149 0.4372; 0.5633 0.4122 0.6725; 0.6807 0.4125 0.9285; 0.6297 0.6443 0.1230; 0.6108 0.6388 0.3766; 0.6310 0.6427 0.6228; 0.6183 0.6544 0.8710; 0.5628 0.9087 0.1787; 0.6861 0.9109 0.4309; 0.5681 0.9009 0.6837; 0.6887 0.9163 0.9363; 0.8837 0.1019 0.1222; 0.8664 0.1029 0.3745; 0.8827 0.1062 0.6257; 0.8733 0.1006 0.8765; 0.8169 0.3382 0.1810; 0.9323 0.3387 0.4308; 0.8134 0.3384 0.6830; 0.9319 0.3423 0.9290; 0.8798 0.6028 0.1236; 0.8676 0.6044 0.3731; 0.8845 0.6022 0.6239; 0.8625 0.6106 0.8749; 0.8141 0.8353 0.1858; 0.9388 0.8356 0.4328; 0.8160 0.8379 0.6811; 0.9362 0.8440 0.9377"}}, "notes_on_the_results": {"doubts": ["The cell that is listed as tetragonal is so only on average. It has distorted with the cell's own period, and only 52% of the Hf and Zr that could have eight bonds keep them. An undistorted tetragonal phase would lie higher."]}, "run_times": ["one phase's search with PET-MAD, and its r²SCAN+rVV10 relaxations in our DFT code, 20 runs (95 atoms): 498 to 2,498 s each on 8 vCPUs (AMD EPYC).", "tighter r²SCAN+rVV10 relaxations of the phases in our DFT code, 15 runs (95 atoms): 71 to 335 s each on 8 vCPUs (AMD EPYC, Intel Xeon).", "r²SCAN+rVV10 single points in our DFT code, with a search for lower electronic states and Bader charges (95 atoms): 1,247 s on 16 vCPUs (AMD EPYC).", "the phases, bands and saddle relaxed again in r²SCAN, in our DFT code, with steps from PET-MAD (95 atoms): 3,619 s on 8 vCPUs (AMD EPYC).", "tighter r²SCAN relaxations of the phases in our DFT code (95 atoms): 696 s on 8 vCPUs (Intel Xeon).", "r²SCAN single points in our DFT code, with a search for lower electronic states (95 atoms): 524 s on 16 vCPUs (Intel Xeon).", "the phases, bands and saddle relaxed again in PBEsol, in our DFT code, with steps from PET-MAD (95 atoms): 1,942 s on 8 vCPUs (AMD EPYC).", "tighter PBEsol relaxations of the phases in our DFT code (95 atoms): 1,484 s on 8 vCPUs (Intel Xeon).", "PBEsol single points in our DFT code, with a search for lower electronic states (95 atoms): 173 s on 16 vCPUs (AMD EPYC).", "the phases, bands and saddle relaxed again in LDA, in our DFT code, with steps from PET-MAD (95 atoms): 2,569 s on 8 vCPUs (AMD EPYC).", "tighter LDA relaxations of the phases in our DFT code (95 atoms): 1,453 s on 8 vCPUs (Intel Xeon).", "LDA single points in our DFT code, with a search for lower electronic states (95 atoms): 155 s on 16 vCPUs (AMD EPYC).", "HSE06 single points in our DFT code, with a search for lower electronic states (95 atoms): 92 s on one H200.", "r²SCAN+rVV10 single points in our DFT code, with a search for lower electronic states, 2 runs (95 atoms): 195 to 349 s each on 16 vCPUs (AMD EPYC, Intel Xeon Platinum 8375C).", "HSE06 single points in our DFT code, with a search for lower electronic states (95 atoms): 84 s on one H100."]}